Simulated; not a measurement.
{"formula": "RuP3", "space_group": "P-1", "property": "point defect", "of": {"defect": "Si on P's site", "site": ["P", "2i", 0.1604, 0.7815, 0.3424]}, "method": {"name": "HSE06 supercell at one k-point, with the atoms held where r²SCAN left them after a search in PBEsol, and corrected for its size", "program": "VASP 6.6.1, with our DFT code for the band gap and the permittivities, and pydefect 0.10.1 for the correction", "known_error": "Only two deep acceptors' levels were checked, which were 0.06 and 0.13 eV deeper than measured."}, "notes": ["Charges from +1 to −1 were calculated, in a supercell of 64 atoms whose images lie 9.5 Å apart. There, at one mean-value k-point, away from Γ, VASP relaxed ten defect structures with PBEsol, and then, with r²SCAN, the best at each charge that the defect held. A relaxation stops, often at its first step in the second functional, once it is predicted to gain under 4 meV more in the first or 8 meV in the second, and that gain is counted. One that runs out of steps may have up to 50 meV left. The size correction (after Kumagai and Oba) uses a static permittivity of 20 to 21 by axis. Of three sites it is on the one that is lowest at a charge of −1, by 0.05 and 0.51 eV in PBEsol. Its other charges were started only there, and on another site its levels may differ. Of the six sites that P has, only three were calculated.", "Only the nearest neighbours are listed, so longer bonds may be left out.", "The remaining notes are on the crystal's structure and ground state.", "The gap in r²SCAN is typically 20 to 30% too narrow, by our tests."], "caution": "Some of these results are doubtful; see the notes after them.", "structure": {"cell": {"a": 5.895, "b": 5.953, "c": 8.118, "alpha": 68.66, "beta": 70.26, "gamma": 72.78}, "sites": [["Ru", "2i", 0.2232, 0.3664, 0.0437], ["Ru", "2i", 0.2726, 0.0699, 0.6278], ["P", "2i", 0.1604, 0.7815, 0.3424], ["P", "2i", 0.1774, 0.6619, 0.7658], ["P", "2i", 0.1825, 0.0519, 0.9409], ["P", "2i", 0.3068, 0.4713, 0.5521], ["P", "2i", 0.3297, 0.0814, 0.3195], ["P", "2i", 0.3476, 0.6832, 0.0855]], "relaxed_in": "r²SCAN", "starting_structure": "a calculated one from the Materials Project"}, "values": {"host_band_gap_eV": 1.93, "stable_charges": [0, -1], "transition_levels": [{"charges": "0/-1", "above_valence_band_eV": null, "below_conduction_band_eV": null}]}, "ground_state": {"method": "r²SCAN", "program": "our DFT code", "energy_above_hull_meV_per_atom": 0, "magnetic_order": "none"}, "notes_on_the_results": {"notes": ["VASP then ran HSE06 on two of the defect's structures and on the perfect cell, with the atoms held. Those are the states that were stable in r²SCAN or might become so, and the hybrid hasn't tested any other charge. The valence-band top is the perfect cell's highest level, moved by r²SCAN's step from its k-point to the true top, and the gap of 1.9 eV is HSE06's by our DFT code.", "A carrier is widely spread in the hybrid. In so small a cell its exchange with itself and the size correction then make its level too deep, so that isn't settled. In our tests such acceptors came out 0.15 to 0.35 eV deeper than measured.", "As the Fermi level rises through the gap, the defect's charge goes from 0 to −1. (0/−1) isn't settled, and came out 0.23 eV above the valence-band top and 1.69 eV below the conduction-band bottom. No positive state was found to be stable in the gap.", "Counting from the valence-band top, the study from r²SCAN's energies, in the same gap, has (0/−1) shallow, about 0.037 eV from the valence-band top by a hydrogen-like model.", "At a charge of −1, it has 3 P at 2.23 Å and 1 Ru at 2.41 Å, where P had 3 P at 2.20 Å and 1 Ru at 2.40 Å. At a charge of 0, with one unpaired electron and 65% of the atoms' spin on two Ru, it has 3 P at 2.23 Å and 1 Ru at 2.41 Å, where P had 3 P at 2.20 Å and 1 Ru at 2.40 Å.", "At a charge of 0, HSE06 leaves a force of 0.9 eV/Å, net of any in the perfect cell, on an atom, so that state might gain up to some tenths of an eV by relaxing. At a charge of 0 a carrier has a wide orbital, which in so small a cell gains up to 0.13 eV too much by exchange with itself, so it may be bound that much less."]}, "run_times": {"this_property": ["Our DFT code, r²SCAN single point (16 atoms, 48 k-points): 12 s on 4 vCPUs (AMD EPYC).", "Our DFT code, HSE06 single point with band energies (16 atoms, 75 k-points, bands at 5 k-points): 6.0 min on 16 vCPUs (AMD EPYC).", "Our DFT code, r²SCAN single point with band energies (16 atoms, 75 k-points, bands at 4 k-points): 7 s on 16 vCPUs (AMD EPYC).", "Our DFT code, r²SCAN DFPT Γ-point phonons, permittivity and Born charges with their ground state (16 atoms, 112 k-points, further k-points of its own for the field's response): 2.4 min on 16 vCPUs (AMD EPYC).", "pydefect, finite-size charge corrections, 10 runs: 2 to 3 s each on 4 vCPUs (AMD EPYC), summing to 23 s.", "Its runs, timed or not, include those on the perfect crystal, and the semilocal search for the defect's structures."]}}